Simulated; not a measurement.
{"formula": "C15H17AuBrN5", "space_group": "P-1", "property": "band gap", "method": {"name": "HSE06, without phonons or spin–orbit coupling, but for the values that name the coupling", "program": "dft", "known_error": ""}, "notes": ["The change that spin–orbit coupling makes to the gap is from HSE06 made self-consistent with it.", "Coordinates of k are in the reciprocal axes of the conventional cell."], "structure": {"cell": {"a": 8.06, "b": 10.839, "c": 11.255, "alpha": 114.53, "beta": 102.64, "gamma": 101.26}, "sites": [["Au", "2i", 0.2544, 0.4882, 0.0346], ["C", "2i", 0.1662, 0.1735, 0.6274], ["C", "2i", 0.1879, 0.4301, 0.7014], ["C", "2i", 0.1736, 0.0929, 0.6926], ["C", "2i", 0.1792, 0.8091, 0.1239], ["C", "2i", 0.2188, 0.3179, 0.8534], ["C", "2i", 0.2076, 0.7911, 0.9024], ["C", "2i", 0.2379, 0.1417, 0.9379], ["C", "2i", 0.2862, 0.6562, 0.2162], ["C", "2i", 0.2915, 0.8099, 0.0336], ["C", "2i", 0.2965, 0.8727, 0.3737], ["C", "2i", 0.312, 0.7982, 0.8212], ["C", "2i", 0.3562, 0.8049, 0.4437], ["C", "2i", 0.3922, 0.5633, 0.3772], ["C", "2i", 0.4353, 0.1644, -0.0032], ["C", "2i", 0.4944, 0.8199, 0.8712], ["N", "2i", 0.1942, 0.3106, 0.7279], ["N", "2i", 0.2034, 0.1825, 0.8299], ["N", "2i", 0.2539, 0.7799, 0.2351], ["N", "2i", 0.3484, 0.6726, 0.3454], ["N", "2i", 0.4665, 0.8326, 0.0837], ["H", "2i", 0.064, 0.4544, 0.7086], ["H", "2i", 0.0476, 0.728, 0.0587], ["H", "2i", 0.0642, 0.7722, 0.8641], ["H", "2i", 0.1462, 0.1489, 0.5209], ["H", "2i", 0.1594, 0.9137, 0.172], ["H", "2i", 0.1575, 0.9809, 0.6545], ["H", "2i", 0.1933, 0.4009, 0.5976], ["H", "2i", 0.1572, 0.0293, 0.8929], ["H", "2i", 0.1917, 0.2049, 0.0204], ["H", "2i", 0.3017, 0.5242, 0.7784], ["H", "2i", 0.2492, 0.7843, 0.7187], ["H", "2i", 0.2819, 0.9775, 0.4083], ["H", "2i", 0.2831, 0.5103, 0.3999], ["H", "2i", 0.409, 0.4828, 0.2867], ["H", "2i", 0.4089, 0.8399, 0.5531], ["H", "2i", 0.419, 0.1769, 0.1898], ["H", "2i", 0.484, 0.3865, 0.534], ["Br", "2i", 0.1777, 0.1888, 0.3168]], "relaxed_in": "r²SCAN+rVV10", "starting_structure": "a measured one from the Crystallography Open Database"}, "values": {"band_gap_eV": 3.87, "gap_type": "indirect", "valence_top_at": "zone-boundary point k = (0, 0, 0.5)", "conduction_bottom_at": "Γ", "least_direct_gap_eV": 3.93, "least_direct_gap_at": "zone-boundary point k = (0, 0, 0.5)", "band_gap_with_spin_orbit_eV": 3.79, "least_direct_gap_with_spin_orbit_eV": 3.84}, "ground_state": {"method": "r²SCAN+rVV10", "program": "dft", "energy_above_hull_meV_per_atom": 218, "band_gap_eV": 3.07, "band_gap_with_spin_orbit_eV": 2.99, "magnetic_order": "none"}, "run_times": {"this_property": ["HSE06 single point with band energies, 2 runs (78 atoms): 50 s (8 k-points, bands at 1 k-point) and 63 s (12 k-points, bands at 6 k-points) on 32 vCPUs (Intel Xeon).", "HSE06+SOC single point with band energies (78 atoms, 8 k-points, bands at 1 k-point): 3.5 min on 32 vCPUs (Intel Xeon).", "Together these used 2.9 vCPU-hours."]}}